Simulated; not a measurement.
{"step": "Al(CH3CH(CH2)CH3)(CH3)* → Al(CH3CH(CH2)CH3)* + CH3*", "abbreviations": {"CH3CH(CH2)CH3": "isobutyl, C4H9"}, "face": "Al₃Ta(110)", "about": "Part of a network of reactions for the thermal atomic layer deposition of Al3Ta on itself. The slab was cut from the crystal at rev-vdW-DF2's lattice (a = 3.846, c = 8.550 Å), and is 8.1 Å thick, with its lowest 57% of atoms held and Al outermost. In rev-vdW-DF2 it had the lowest surface energy of 23 endings of 9 low-index faces that aren't polar, each in its smallest cell, at chemical potentials midway between those of the film's equilibria with its two neighbouring solids. In rev-vdW-DF2's tests of this slab with Cl, CO and an adatom, a finer k-mesh than the energies' moved an energy of adsorption by up to 0.01 eV (0.7%), a wider cell (where the site was the same) by 0.01 eV (0.6%), and more held layers by 0.04 eV (2.3%), where the percentages are of those energies' mean size.", "method": "Plane-wave PAW DFT in our DFT code. rev-vdW-DF2 made the structures and vibrations, from starts that learned potentials proposed, and r²SCAN+rVV10, optB88-vdW and RPBE are single points on those structures. optB88-vdW is close kin to rev-vdW-DF2, so their agreement shows little, and RPBE has no dispersion, so it binds large fragments too weakly. A star marks what is adsorbed. Each fragment is alone in its cell on a clean face, where a film that grows is crowded and rough. Energies are electronic, with no zero-point energy unless they say so. The slab is Al66Ta18, with its lowest 48 atoms held, in a cell of 1.40 nm² by 27.5 Å, with a dipole correction. Its k-mesh is 2×2 shifted for structures and 3×3 for energies, which are extrapolated from a Gaussian smearing of 0.2 eV. Each energy had a search for lower electronic states. rev-vdW-DF2's also tested for a magnet, and the other methods have spin only where it found one. Wavenumbers are with the slab held still, so by the reduced mass the stretch of a bond to one of its atoms is too low, by up to about half where that atom is much the lighter. Reactants and products are each at their lowest found, and apart, from runs that aren't among those timed here. Atoms count as bonded within 1.22 times the sum of their covalent radii plus 0.1 Å, and hollows of different stacking aren't told apart.", "search": "The learned potential PET-MAD began 18 scans and 40 guesses with the bonds half made, and refined the lowest, which it also tried at 24 other places. Another learned potential climbed from 32 copies of the lowest tops. DFT tried 2 of the lowest paths, and a lower one may exist. Moves between sites and conformers are taken to be faster than the step. One calculator jumped between all these structures, which is the likely cause of any warning on its trajectory's energy.", "known_errors": ["Against 15 barriers of small molecules on Ru, Rh, Ir and NiAl, derived from measurements (three are those of functionals that match molecular beams, one of them RPBE), the mean absolute error was 0.41 eV (46% of the mean size) in rev-vdW-DF2, 0.50 (55%) in r²SCAN+rVV10, 0.35 (39%) in optB88-vdW and 0.16 (18%) in RPBE. On average rev-vdW-DF2 put the 7 from the gas 0.56 eV (77%) too low, the 5 splittings on the surface 0.29 eV (31%) too low and the 3 recombinations 0.28 eV (22%) too high. In rev-vdW-DF2, 29 differences between them of over 0.2 eV (0.87 on average) were 58% off, and 86% had the right sign. So rev-vdW-DF2 missed our pass mark (0.2 eV and 25%, with differences under 50% off and 85% right in sign). RPBE met it. Trends between faces are barely tested. No measured case had a halogen, a precursor or a large ligand, or was on Mo or a silicide.", "In all 26 whole reactions that were checked against tabulated enthalpies (of metal halides, carbonyls and RuO₄), all four methods put the way from the gaseous precursor to the film too far uphill, by a mean 1.6 to 1.9 eV a molecule (47% to 57% of the mean size). Their spread doesn't show this error, and how it's shared among the steps is unknown.", "A random 162 steps were searched again on PET-MAD alone, about three times as hard and from another seed. In rev-vdW-DF2 its top was over 0.1 eV lower (about 14% of a typical barrier) in 24, and that much higher in 11. Only 10 of the lower ones were converged saddles that lead to the products, and those were at most 0.5 eV lower.", "As a test of the program alone, VASP made r²SCAN+rVV10 single points on the same structures for 1099 steps of smaller fragments without spin. Its barriers differed from our DFT code's by a mean 0.004 eV (0.6% of their mean size), and by at most 0.03."], "outcome": "On the lowest proposed path DFT found no saddle, and its start relaxed straight to the products. The top is no stationary point: DFT relaxed it with its reacting coordinates held where PET-MAD's path was highest, and with springs on any other bond within the adsorbate that was about to part.", "top_above_the_reactants_eV": {"rev-vdW-DF2": 0.15, "r²SCAN+rVV10": 0.21, "optB88-vdW": 0.13, "RPBE": 0.15, "range": "0.08 eV, 50% of their mean size (0.08 eV without RPBE)"}, "reaction_energy_eV": {"rev-vdW-DF2": 0.24, "r²SCAN+rVV10": 0.38, "optB88-vdW": 0.21, "RPBE": 0.08, "range": "0.30 eV, 132% of their mean size (0.17 eV without RPBE)", "signs": "agree"}, "rates": {"about": "By transition-state theory, at kT/h over the highest in free energy of the top and the two sides, with no tunnelling, diffusion or count of equivalent paths. Where two fragments meet, a constant is per site, and is to be multiplied by both coverages. The adsorbate's atoms vibrate harmonically on a rigid slab, with imaginary modes and those under 50 cm⁻¹ raised to that, which understates the entropy of what is loosely bound.", "°C": [200, 300, 400], "forward": {"rev-vdW-DF2_zero_point_change_to_the_top_eV": 0.0, "rev-vdW-DF2_prefactor_over_the_top_at_300_°C_per_s": "4.4e+12", "log10_rate_constant_per_s": {"rev-vdW-DF2": [11.0, 11.3, 11.5], "r²SCAN+rVV10": [10.0, 10.8, 11.1], "optB88-vdW": [11.2, 11.5, 11.7], "RPBE": [11.0, 11.3, 11.5], "range": [1.2, 0.7, 0.6], "range_without_RPBE": [1.2, 0.7, 0.6]}}, "backward": {"rev-vdW-DF2_zero_point_change_to_the_top_eV": 0.01, "rev-vdW-DF2_prefactor_over_the_top_at_300_°C_per_s": "4.3e+11", "log10_rate_constant_per_s": {"rev-vdW-DF2": [12.5, 12.4, 12.2], "r²SCAN+rVV10": [13.0, 13.0, 12.8], "optB88-vdW": [12.4, 12.2, 12.1], "RPBE": [10.8, 10.9, 11.0], "range": [2.2, 2.1, 1.8], "range_without_RPBE": [0.6, 0.8, 0.7]}}}, "in_rev-vdW-DF2": {"apart": {"Al(CH3CH(CH2)CH3)(CH3)*": "Al to 3 Al and 1 Ta; C to 1 Al", "Al(CH3CH(CH2)CH3)*": "Al to 3 Al and 1 Ta", "CH3*": "C to 1 Al"}, "along_the_path": {"top": {"eV_against_the_top_on_the_structures_mesh": 0.0, "parting_Al1–C15_Å": 2.71, "bonded": "Al to 4 Al and 1 Ta; C to 1 Al"}, "after": {"eV_against_the_top_on_the_structures_mesh": -0.02, "parting_Al1–C15_Å": 3.15, "bonded": "Al to 4 Al and 1 Ta; C to 1 Al"}}, "at_the_top": {"bonds_to_the_slab_Å": {"Al1–Ta(s)": [2.63], "Al1–Al(s)": [2.79, 2.89, 3.04, 3.07], "C15–Al(s)": [2.06]}, "own_bonds_Å": {"Al1–C2": 2.0, "C2–C5": 1.54, "C5–C7": 1.53, "C5–C11": 1.53}, "bader_charge_e": -0.49, "bader_charges_e": {"Al1": 0.99, "C2": -0.67, "C5": 0.09, "C7": 0.01, "C11": 0.02, "C15": -0.76}, "work_function_eV": {"clean": 4.01, "with_it": 3.72}, "d_band_centre_of_the_bonded_atoms_when_clean_eV": 0.47, "largest_move_of_a_slab_atom_Å": 0.27, "wavenumbers_cm-1": "23 48 49 74 89 97 119 143 196 200 224 232 261 336 360 421 479 569 590 620 630 790 884 936 949 1004 1016 1151 1158 1171 1190 1286 1318 1343 1359 1381 1399 1404 1409 1425 1431 1445 2860 2876 2893 2905 2908 2961 2962 2968 2970 2999 3000 3005", "structure_Å": "Al1 0.00 0.00 1.41; C2 -0.24 0.36 3.36; H3 -0.33 -0.63 3.83; H4 0.73 0.76 3.71; C5 -1.38 1.26 3.85; H6 -1.39 1.21 4.95; C7 -2.74 0.74 3.36; H8 -2.91 -0.29 3.69; H9 -3.57 1.36 3.74; H10 -2.80 0.76 2.26; C11 -1.17 2.73 3.49; H12 -0.22 3.11 3.88; H13 -1.99 3.37 3.87; H14 -1.14 2.89 2.39; C15 1.38 -2.16 2.29; H16 2.00 -3.07 2.39; H17 1.91 -1.38 2.87; H18 0.43 -2.38 2.80; Ta(s) -0.03 0.13 -1.22; Al(s) 1.40 -2.11 0.24; Al(s) -1.40 2.31 -0.06; Al(s) -1.44 -2.05 -0.04; Al(s) 1.38 2.32 -0.01"}}, "notes": ["Another path has a saddle in rev-vdW-DF2, at +0.35 eV from this top.", "In rev-vdW-DF2, r²SCAN+rVV10, optB88-vdW the top lies below the reactants or the products, so the barrier is only the rise to the higher of those."], "run_times": ["a search for a fragment's poses with the learned potential PET-MAD (102 atoms): 974 s on 16 vCPUs (AMD EPYC).", "a search for a step's saddles with the learned potential PET-MAD (102 atoms): 2,066 s on 16 vCPUs (Intel Xeon).", "rev-vdW-DF2 search for a saddle and its ends in our DFT code, with the learned potential PET-MAD choosing the steps, 2 runs (102 atoms): 268 to 1,317 s each on 16 vCPUs (Intel Xeon).", "rev-vdW-DF2 relaxation of a slab in our DFT code (84 atoms): 35 s on 16 vCPUs (AMD EPYC).", "rev-vdW-DF2 single point on a slab in our DFT code, with a search for lower electronic states, 3 runs (84 to 102 atoms): 17 to 316 s each on 16 vCPUs (AMD EPYC).", "r²SCAN+rVV10 single point on a slab in our DFT code, with a search for lower electronic states, 2 runs (84 to 102 atoms): 101 to 342 s each on 16 vCPUs (AMD EPYC, Intel Xeon).", "optB88-vdW single point on a slab in our DFT code, with a search for lower electronic states, 2 runs (84 to 102 atoms): 38 to 56 s each on 16 vCPUs (AMD EPYC).", "RPBE single point on a slab in our DFT code, with a search for lower electronic states, 2 runs (84 to 102 atoms): 43 to 47 s each on 16 vCPUs (AMD EPYC, Intel Xeon).", "searches for saddles and their ends with a learned potential, and not DFT (102 atoms): 15 s on one shared H100.", "rev-vdW-DF2 force constants of an adsorbate by finite differences in our DFT code, 3 runs (102 atoms): 726 to 977 s each on 16 vCPUs (AMD EPYC, Intel Xeon)."]}